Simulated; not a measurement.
{"formula": "Ti2Rh9Pd", "space_group": "P4/mmm", "property": "Bader charges", "method": {"name": "r²SCAN, with Bader's analysis of the density", "program": "our DFT code", "known_error": "In our tests on over 100 crystals, our DFT code's and VASP's mean charges of an element differed by 0.01 e in the median, and by about 0.3 e at most, in perchlorates, where our DFT code's match a calculation with all the electrons."}, "notes": ["Sites are numbered by element in the order of the structure's list, and are given only where an element's atoms differ by 0.05 e or more.", "A Bader charge is not an oxidation state: in a salt it's usually smaller, and in an alloy it also counts how the atoms share the space.", "Our own script averages the atoms' charges, and gives any maximum of the density on a bond between two like atoms of a non-metal or metalloid to those atoms.", "Electrons between the atoms, as in an electride, count as an atom's unless the density has a maximum there."], "structure": {"cell": {"a": 3.818, "c": 11.504}, "sites": [["Ti", "2g", 0, 0, 0.3339], ["Rh", "1c", 0.5, 0.5, 0], ["Rh", "2e", 0, 0.5, 0.5], ["Rh", "2h", 0.5, 0.5, 0.3343], ["Rh", "4i", 0, 0.5, 0.1698], ["Pd", "1a", 0, 0, 0]], "relaxed_in": "r²SCAN", "starting_structure": "a calculated one from the Alexandria database"}, "values": {"mean_charges_e": {"Ti": 1.57, "Rh": -0.34, "Pd": -0.07}, "charges_of_unlike_sites_e": {"Rh1": -0.05, "Rh2": -0.51, "Rh3": -0.47, "Rh4": -0.27}, "mean_basin_volumes_Å3": {"Ti": 8.8, "Rh": 15.1, "Pd": 14.1}}, "ground_state": {"method": "r²SCAN", "program": "our DFT code", "energy_above_hull_meV_per_atom": 31, "magnetic_order": "none"}, "run_times": {"this_property": ["Our DFT code, r²SCAN single point with Bader charges (12 atoms, 486 k-points): 40 s on 4 vCPUs (Intel Xeon)."]}}